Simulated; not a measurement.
{"formula": "Cs3KMn2Br9", "space_group": "P-3m1", "property": "magnetic ground state among collinear orders", "method": {"name": "r²SCAN+U+rVV10 (U = 1.7 eV on Mn)", "program": "dft", "known_error": "On oxides and halides with a U in our tests, it told rightly whether a magnet has a net moment or is an antiferromagnet in 158 of 184, missed measured ordered moments by 0.3 μB on average, and gave an order to 10 of 11 that really have none. Its competing phases and elements may have used any of our builds. Put on one zero, their energies agreed within 0.13 meV per atom in nine of ten, but about one magnetic run in fifty ended in another state."}, "notes": ["The moments are spins alone, and a site's is that within a sphere whose radius is about 0.4 of its atom's shortest bond.", "A label such as Br1 counts that element's sites, in the structure's order.", "The polarisation is averaged over about 0.1 eV."], "caution": "Some of these results are doubtful; see the notes after them.", "values": {"magnetic_order": "ferromagnetic", "kind_of_order_is_decided_in_this_method": false, "net_moment_μB_per_formula_unit": 9.0, "magnetisation_T": 0.21, "site_moments_μB": {"Mn": 4.3, "Br1": -0.04}, "spin_polarisation_at_fermi_level_percent": 100, "whole_band_gap_of_the_insulating_spin_eV": 3.84, "list_of_orders": [{"order": "parallel spins", "energy_meV_per_magnetic_atom": 0}, {"order": "spins opposed in none of the Mn–Mn pairs at 5.42 Å and all at 8.05 Å", "energy_meV_per_magnetic_atom": 1.7}, {"order": "spins opposed in 1/6 of the Mn–Mn pairs at 5.42 Å and 1/3 at 8.05 Å", "energy_meV_per_magnetic_atom": 29}, {"order": "spins opposed in 1/3 of the Mn–Mn pairs at 5.42 Å and 2/3 at 8.05 Å", "energy_meV_per_magnetic_atom": 58}, {"order": "spins opposed in all of the Mn–Mn pairs at 5.42 Å and none at 8.05 Å", "energy_meV_per_magnetic_atom": 170}]}, "structure": {"cell": {"a": 7.716, "c": 9.794}, "sites": [["Cs", "1a", 0, 0, 0], ["Cs", "2d", "1/3", "2/3", 0.3328], ["K", "1b", 0, 0, 0.5], ["Mn", "2d", "1/3", "2/3", 0.8424], ["Br", "3e", 0.5, 0, 0], ["Br", "6i", 0.1755, 0.8245, 0.6961]], "relaxed_in": "r²SCAN+U+rVV10 (U = 1.7 eV on Mn)", "starting_structure": "a calculated one from the Alexandria database"}, "ground_state": {"method": "r²SCAN+U+rVV10", "program": "dft", "energy_above_hull_meV_per_atom": 43}, "notes_on_the_results": {"notes": ["By their coarse meshes of k-points, the list's energies can be several meV off.", "The magnetic order is undecided, since the lowest states are too close to rank with confidence. One of them has opposed spins and no net moment, and the values are for another. The pairs that Br bridges at over 140° are Mn–Br–Mn at 5.42 Å (180°).", "This is the lowest state found from nine collinear starts. The list's distances and energies, per Mn, are from rougher runs with fewer k-points, on the structure relaxed from parallel spins. With the full k-points, and relaxed only where that promised a gain, the best other state lies 2.2 meV per Mn higher. The list leaves out further states, from +62 up.", "The electrons with a U may settle in several states, and this is the lowest that a search found in this cell.", "The ground state's Fermi level lies about 0.2 eV below a gap of about 3.1 eV, with 1 hole between them for every 15 atoms. It is a half-metal, with its gap in the minority spin.", "The crystal comes out as a metal with its U, which suits insulators: a U favours moments, and an order of charges or orbitals that would open a gap can be missed."]}}